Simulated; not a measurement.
{"material": "Fddd TiSi₂(010) on Pnma Cr₃C₂(001)", "family": "joints between two conductors", "design": {"substrate": "Cr3C2", "film": "TiSi2", "fit": 1}, "method": "One abrupt interface between two stoichiometric slabs in vacuum, at 0 K, with the film strained to the substrate. Indices are on the axes of each space group's standard setting. Each crystal was relaxed beforehand in r²SCAN+rVV10 in VASP. The learned potential PET-MAD ranked its faces and endings, and with D3 chose the arrangement, and but for magnetic metals and some other magnets set the film's thinning and inner displacements and each slab's far face, which DFT holds as they are. r²SCAN+rVV10 in our DFT code (PAW, 480 eV, dipole correction) relaxed up to 6 Å on each side of the interface, and the same atoms of each slab alone, for up to three pairs of endings. The values are those of the pair with the highest work of separation less the cost of its two cuts, which is the potential's less what the bare slabs gain in DFT.", "check_against_measurements": {"summary": "The works were compared with published values for 30 pairs. The 6 pairs of solid elements, whose values rest on estimated surface energies, were 0.27 J/m² off (root mean square), but the 24 of a metal on a carbide, nitride or boride, mostly measured as liquid drops and then raised by 28% (the median by which the solid metals' calculated surface energies exceed their liquids' measured surface tensions), were 1.3 J/m² too high on average, and their differences hardly beat predicting none (1.15 against 1.26 J/m²). The work functions of 41 faces, nearly all of elements, were 0.31 eV off, and 0.11 eV too low on average. Works between other compounds, and the distance, are unchecked. About a fifth of the library was added after this comparison: most of its magnets, ordered alloys and semimetals, every crystal of over 24 atoms, and those with Pr, Nd or a noble gas.", "properties": {"work of separation": {"bar": "missed, with an error in a change of 1.18 J/m², against a bar of 0.45 and 1.44 for predicting no change", "least_change_taken_as_resolved": "1.45 J/m²"}, "contact potential": {"bar": "missed, with an error in a change of 0.41 eV, against a bar of 0.30 and 0.82 for predicting no change", "least_change_taken_as_resolved": "0.45 eV"}}}, "warnings": ["Cr₃C₂ is taken to have no magnetic order, and so has no spin here, whether or not r²SCAN would give it a moment.", "Nothing tests how far the two crystals would react in time, or whether this interface could be grown. Other faces, endings or oxygen contents can give very different values."], "caution": "Some of these results are doubtful; see the notes after them.", "substrate": {"formula": "Cr3C2", "space_group": "Pnma", "lattice_lengths_A": [5.432, 2.79, 11.383], "face": "(001)", "cells_in_the_ending": 1, "outer_planes_before_relaxing": "Cr, CrC at 0.4 Å, CrC at 1.8 Å, Cr at 2.2 Å", "on_the_relaxed_bare_face": "each element's outermost atom lies at a depth of 0.0 Å for Cr and 0.4 Å for C", "bare_work_function_eV": 4.79}, "film": {"formula": "TiSi2", "space_group": "Fddd", "lattice_lengths_A": [4.777, 8.226, 8.508], "face": "(010)", "cells_in_the_ending": 1, "outer_planes_before_relaxing": "Si, Ti at 0.7 Å, Si at 1.4 Å, Si at 2.1 Å", "on_the_relaxed_bare_face": "each element's outermost atom lies at a depth of 0.0 Å for Si and 0.6 Å for Ti", "note": "The lattice lengths are the unstrained crystal's, and the bare levels the strained film's.", "bare_work_function_eV": 4.2}, "fit": "6 cells of TiSi₂(010) on 8 of Cr₃C₂(001), with [10-1] along [1-30], in 121.2 Å² and 268 atoms; the film is strained by +4.4% and −4.8% in the plane and −0.2% along its normal", "values": {"work_of_separation_J_per_m2": 3.93, "shortest_distance_across_A": 1.98, "contact_potential_eV": -0.58}, "standard_errors": {}, "definitions": {"work_of_separation_J_per_m2": "The energy to part the interface into two relaxed slabs, with the film still strained.", "shortest_distance_across_A": "The shortest distance between an atom of the substrate and one of the film.", "contact_potential_eV": "The film's work function less the substrate's, on the bare faces that join."}, "search": ["the learned potential PET-MAD, with D3's dispersion, relaxed 32 placings of 2 pairs of endings, and has a work of separation of 4.20 J/m² for this one", "Cr₃C₂ ends, before relaxing and in one cell of its face, in Cr, CrC at 0.4 Å, CrC at 1.8 Å, Cr at 2.2 Å", "TiSi₂ ends, before relaxing and in one cell of its face, in Si, Ti at 0.7 Å, Si at 1.4 Å, Si at 2.1 Å"], "other_endings": ["in the same DFT with Cr₃C₂ ending in CrC, CrC at 0.9 Å, Cr at 2.3 Å, CrC at 2.7 Å, which ranks 1.19 J/m² behind: contact potential −0.09 eV and work of separation 2.73 J/m², with a bare work function of 4.29 eV for Cr₃C₂ and Si–C nearest across (its joined cell's furthest atom, of Si, moved 2.15 Å; less sure, for a rearranged joined cell and a rearranged bare slab)"], "bonding": "shortest distance across 1.98 Å (Si–C, the film's atom first); contacts within 1.17 times their covalent radii and 0.7 Å of both atoms' shortest: Si–C 1.6 per nm² at 1.98–2.05 Å, Si–Cr 19.0 per nm² at 2.25–2.84 Å, Ti–C 2.5 per nm² at 2.30–2.56 Å, Ti–Cr 12.4 per nm² at 2.50–3.19 Å", "structure": {"cell_A": [[-8.369, -5.432, 0.0], [5.58, -10.864, 0.0], [0.0, 0.0, 35.84]], "symbols": "C Cr Cr C Cr Cr C C Cr Cr C Cr Cr C Cr Cr C C Cr Cr C Cr Cr C Cr Cr C C Cr Cr C Cr Cr C Cr Cr C C Cr Cr C Cr Cr C Cr Cr C C Cr Cr C Cr Cr C Cr Cr C C Cr Cr C Cr Cr C Cr Cr C C Cr Cr C Cr Cr C Cr Cr C C Cr Cr C Cr Cr C Cr Cr C C Cr Cr C Cr Cr C Cr Cr C C Cr Cr C Cr Cr C Cr Cr C C Cr Cr C Cr Cr C Cr Cr C C Cr Cr C Cr Cr C Cr Cr C C Cr Cr C Cr Cr C Cr Cr C C Cr Cr C Cr Cr C Cr Cr C C Cr Cr C Cr Cr C Cr Cr C C Cr Cr Si Ti Si Si Ti Si Si Ti Si Si Ti Si Si Ti Si Si Ti Si Si Ti Si Si Ti Si Si Ti Si Si Ti Si Si Ti Si Si Ti Si Si Ti Si Si Ti Si Si Ti Si Si Ti Si Si Ti Si Si Ti Si Si Ti Si Si Ti Si Si Ti Si Si Ti Si Si Ti Si Si Ti Si Si Ti Si Si Ti Si Si Ti Si Si Ti Si Si Ti Si Si Ti Si Si Ti Si Si Ti Si Si Ti Si Si Ti Si Si Ti Si Si Ti Si", "substrate_atoms": 160, "positions_from_the_learned_potential_A": [[-3.49, -2.28, 6.62], [-4.89, -3.63, 6.79], [0.69, -11.9, 7.17], [-3.49, -4.97, 7.36], [-3.49, -2.63, 8.71], [-4.89, -4.67, 8.93], [0.7, -12.11, 9.16], [-3.49, -4.11, 10.29], [2.09, -11.56, 10.51], [0.7, -13.64, 10.89], [0.7, -11.43, 12.04], [-3.5, -4.42, 12.32], [2.09, -12.6, 12.87], [-4.87, -3.28, 13.16], [0.7, -10.91, 14.26], [-3.48, -3.44, 14.73], [2.12, -12.31, 14.9], [-4.88, -4.0, 16.09], [0.68, -12.79, 16.21], [-3.52, -5.42, 16.53], [-0.7, -7.71, 6.62], [-2.1, -9.06, 6.79], [-2.1, -6.47, 7.17], [-0.7, -10.4, 7.36], [-0.7, -8.06, 8.71], [-2.1, -10.1, 8.93], [-2.09, -6.67, 9.16], [-0.7, -9.54, 10.29], [-0.7, -6.13, 10.51], [-2.09, -8.2, 10.89], [-2.1, -5.99, 12.04], [-0.68, -9.86, 12.32], [-0.69, -7.15, 12.85], [-2.07, -8.7, 13.1], [-2.13, -5.5, 14.23], [-0.7, -8.84, 14.68], [-0.65, -6.87, 14.87], [-2.0, -9.42, 16.07], [-2.09, -7.42, 16.14], [-0.62, -10.77, 16.52], [-0.7, -2.28, 6.62], [-2.1, -3.63, 6.79], [3.48, -11.9, 7.17], [-0.7, -4.97, 7.36], [-0.7, -2.63, 8.71], [-2.1, -4.67, 8.93], [3.49, -12.11, 9.16], [-0.7, -4.11, 10.29], [-0.7, -0.7, 10.51], [-2.09, -2.77, 10.89], [3.48, -11.43, 12.04], [-0.71, -4.41, 12.31], [-0.71, -1.71, 12.87], [-2.12, -3.29, 13.16], [3.46, -10.92, 14.22], [-0.79, -3.39, 14.69], [-0.72, -1.44, 14.95], [-2.11, -3.96, 16.16], [-2.16, -1.99, 16.4], [-0.75, -5.39, 16.23], [2.09, -7.71, 6.62], [0.69, -9.06, 6.79], [0.69, -6.47, 7.17], [2.09, -10.4, 7.36], [2.09, -8.06, 8.71], [0.69, -10.1, 8.93], [0.7, -6.67, 9.16], [2.09, -9.54, 10.29], [2.09, -6.13, 10.51], [0.7, -8.2, 10.89], [0.7, -5.98, 12.04], [2.09, -9.84, 12.31], [2.09, -7.13, 12.88], [0.71, -8.7, 13.14], [0.68, -5.49, 14.2], [2.14, -8.8, 14.7], [2.09, -6.81, 14.95], [0.73, -9.41, 15.91], [0.71, -7.37, 16.44], [2.1, -10.79, 16.3], [-6.28, -7.71, 6.62], [0.69, -3.63, 6.79], [-7.67, -6.47, 7.17], [2.09, -4.97, 7.36], [-6.28, -8.06, 8.71], [0.69, -4.67, 8.93], [-7.67, -6.67, 9.16], [2.09, -4.11, 10.29], [-6.28, -6.13, 10.51], [0.7, -2.77, 10.89], [-7.68, -5.97, 12.04], [2.09, -4.42, 12.3], [-6.28, -7.12, 12.86], [0.67, -3.25, 13.09], [-7.67, -5.47, 14.25], [-6.3, -8.79, 14.62], [-6.33, -6.8, 14.94], [0.64, -4.05, 15.8], [0.7, -2.07, 16.27], [2.06, -5.27, 16.26], [-0.7, -13.14, 6.62], [-2.1, -14.5, 6.79], [-2.1, -11.9, 7.17], [-6.28, -4.97, 7.36], [-0.7, -13.49, 8.71], [-2.1, -15.53, 8.93], [-2.09, -12.11, 9.16], [-6.28, -4.11, 10.29], [-0.7, -11.56, 10.51], [-2.09, -13.64, 10.89], [-2.08, -11.42, 12.04], [-6.27, -4.41, 12.32], [-0.7, -12.58, 12.86], [-2.09, -14.12, 13.12], [-2.07, -10.9, 14.33], [-0.65, -14.25, 14.69], [-0.67, -12.23, 14.88], [-2.1, -14.86, 15.87], [-2.08, -12.81, 16.11], [-6.35, -5.31, 16.41], [-3.49, -13.14, 6.62], [3.48, -9.06, 6.79], [-4.88, -11.9, 7.17], [4.88, -10.4, 7.36], [-3.49, -13.49, 8.71], [3.48, -10.1, 8.93], [-4.88, -12.11, 9.16], [4.88, -9.54, 10.29], [-3.49, -11.56, 10.51], [3.49, -8.2, 10.89], [-4.88, -11.42, 12.04], [4.89, -9.84, 12.31], [-3.47, -12.56, 12.86], [3.49, -8.7, 13.14], [-4.85, -10.89, 14.25], [-3.52, -14.24, 14.68], [-3.49, -12.18, 14.92], [3.5, -9.34, 16.12], [3.54, -7.37, 16.22], [4.86, -10.76, 16.19], [-3.49, -7.71, 6.62], [-4.89, -9.06, 6.79], [-4.88, -6.47, 7.17], [-3.49, -10.4, 7.36], [-3.49, -8.06, 8.71], [-4.89, -10.1, 8.93], [-4.88, -6.67, 9.16], [-3.49, -9.54, 10.29], [-3.49, -6.13, 10.51], [-4.88, -8.2, 10.89], [-4.88, -5.97, 12.04], [-3.47, -9.86, 12.31], [-3.5, -7.14, 12.84], [-4.88, -8.69, 13.08], [-4.88, -5.5, 14.31], [-3.41, -8.85, 14.63], [-3.49, -6.83, 14.87], [-4.88, -9.48, 15.79], [-4.9, -7.49, 16.08], [-3.49, -10.59, 16.55], [2.22, -6.93, 29.22], [-3.58, -7.71, 28.6], [-5.56, -9.19, 27.69], [-3.36, -10.02, 27.27], [2.93, -5.97, 26.58], [-3.58, -7.77, 25.81], [-5.68, -9.13, 25.23], [-3.35, -10.03, 24.54], [2.93, -5.96, 23.82], [-3.57, -7.77, 23.23], [-5.67, -9.13, 22.51], [-3.34, -10.03, 21.77], [2.9, -5.96, 21.27], [-3.58, -7.78, 20.48], [3.14, -8.2, 19.9], [-3.41, -10.11, 19.11], [2.88, -6.05, 18.54], [-3.52, -7.6, 17.98], [-1.96, -9.65, 29.22], [0.61, -4.99, 28.6], [-1.37, -6.48, 27.69], [0.82, -7.31, 27.27], [-1.26, -8.69, 26.58], [0.6, -5.05, 25.81], [-1.49, -6.41, 25.23], [0.84, -7.31, 24.54], [-1.25, -8.67, 23.82], [0.61, -5.05, 23.23], [-1.49, -6.41, 22.48], [0.82, -7.35, 21.78], [-1.27, -8.69, 21.21], [0.59, -5.06, 20.53], [-1.05, -10.96, 19.65], [0.72, -7.39, 19.22], [-1.37, -8.8, 18.29], [0.56, -5.28, 18.08], [2.69, -11.46, 29.22], [-3.11, -12.24, 28.6], [3.28, -8.29, 27.69], [-2.9, -14.55, 27.27], [3.39, -10.5, 26.58], [-3.11, -12.29, 25.81], [3.16, -8.22, 25.23], [-2.88, -14.56, 24.54], [3.4, -10.48, 23.82], [-3.11, -12.3, 23.23], [3.15, -8.22, 22.53], [-2.89, -14.56, 21.85], [3.38, -10.49, 21.22], [-3.1, -12.29, 20.56], [-1.92, -1.79, 19.55], [-2.81, -14.57, 19.47], [3.49, -10.28, 18.36], [-3.3, -12.6, 18.06], [-1.5, -14.18, 29.22], [1.07, -9.52, 28.6], [-0.91, -11.0, 27.69], [1.29, -11.83, 27.27], [-0.79, -13.21, 26.58], [1.07, -9.58, 25.81], [-1.03, -10.94, 25.23], [1.3, -11.84, 24.54], [-0.79, -13.2, 23.82], [1.08, -9.58, 23.23], [-1.01, -10.94, 22.48], [1.31, -11.85, 21.78], [-0.75, -13.2, 21.2], [1.06, -9.61, 20.45], [-6.12, -4.62, 19.57], [1.36, -11.78, 18.56], [-0.79, -13.21, 18.45], [1.06, -9.34, 17.84], [-2.43, -5.12, 29.22], [0.14, -0.47, 28.6], [-1.84, -1.95, 27.69], [0.36, -2.78, 27.27], [-1.72, -4.16, 26.58], [0.14, -0.52, 25.81], [-1.96, -1.89, 25.23], [0.37, -2.79, 24.54], [-1.72, -4.15, 23.82], [0.15, -0.53, 23.23], [-1.95, -1.88, 22.47], [0.38, -2.79, 21.76], [-1.73, -4.13, 21.2], [0.16, -0.54, 20.56], [-1.5, -6.43, 19.73], [0.43, -2.79, 19.1], [-1.67, -4.1, 18.37], [-8.1, -5.94, 18.11], [-6.61, -7.84, 29.22], [-4.04, -3.18, 28.6], [-6.02, -4.66, 27.69], [-3.83, -5.5, 27.27], [-5.91, -6.87, 26.58], [-4.04, -3.24, 25.81], [-6.14, -4.6, 25.23], [-3.81, -5.5, 24.54], [-5.9, -6.86, 23.82], [-4.04, -3.24, 23.23], [-6.12, -4.6, 22.49], [-3.8, -5.49, 21.75], [-5.87, -6.86, 21.24], [-4.03, -3.2, 20.37], [-5.67, -9.16, 19.77], [-3.72, -5.47, 19.18], [-5.81, -6.88, 18.49], [-3.98, -3.35, 17.76]], "relaxed_positions_A": [[-3.49, -2.28, 6.62], [-4.89, -3.63, 6.79], [0.69, -11.9, 7.17], [-3.49, -4.97, 7.36], [-3.49, -2.63, 8.71], [-4.89, -4.67, 8.93], [0.7, -12.11, 9.16], [-3.49, -4.11, 10.29], [2.09, -11.56, 10.51], [0.7, -13.64, 10.89], [0.7, -11.4, 12.03], [-3.5, -4.41, 12.32], [2.08, -12.56, 12.86], [-4.87, -3.25, 13.15], [0.7, -10.91, 14.28], [-3.48, -3.42, 14.7], [2.11, -12.31, 14.89], [-4.86, -4.03, 16.04], [0.68, -12.8, 16.23], [-3.49, -5.42, 16.47], [-0.7, -7.71, 6.62], [-2.1, -9.06, 6.79], [-2.1, -6.47, 7.17], [-0.7, -10.4, 7.36], [-0.7, -8.06, 8.71], [-2.1, -10.1, 8.93], [-2.09, -6.67, 9.16], [-0.7, -9.54, 10.29], [-0.7, -6.13, 10.51], [-2.09, -8.2, 10.89], [-2.1, -5.97, 12.03], [-0.68, -9.84, 12.32], [-0.7, -7.13, 12.85], [-2.07, -8.68, 13.12], [-2.12, -5.48, 14.27], [-0.69, -8.82, 14.68], [-0.66, -6.86, 14.9], [-2.0, -9.42, 16.09], [-2.09, -7.42, 16.18], [-0.64, -10.78, 16.49], [-0.7, -2.28, 6.62], [-2.1, -3.63, 6.79], [3.48, -11.9, 7.17], [-0.7, -4.97, 7.36], [-0.7, -2.63, 8.71], [-2.1, -4.67, 8.93], [3.49, -12.11, 9.16], [-0.7, -4.11, 10.29], [-0.7, -0.7, 10.51], [-2.09, -2.77, 10.89], [3.48, -11.41, 12.03], [-0.71, -4.41, 12.32], [-0.7, -1.67, 12.86], [-2.11, -3.26, 13.14], [3.47, -10.91, 14.27], [-0.77, -3.37, 14.65], [-0.71, -1.44, 14.95], [-2.13, -3.96, 16.14], [-2.15, -1.97, 16.35], [-0.73, -5.32, 16.22], [2.09, -7.71, 6.62], [0.69, -9.06, 6.79], [0.69, -6.47, 7.17], [2.09, -10.4, 7.36], [2.09, -8.06, 8.71], [0.69, -10.1, 8.93], [0.7, -6.67, 9.16], [2.09, -9.54, 10.29], [2.09, -6.13, 10.51], [0.7, -8.2, 10.89], [0.7, -5.97, 12.03], [2.09, -9.84, 12.31], [2.09, -7.12, 12.86], [0.71, -8.68, 13.15], [0.69, -5.51, 14.24], [2.12, -8.8, 14.69], [2.09, -6.82, 14.96], [0.72, -9.43, 15.91], [0.72, -7.34, 16.42], [2.09, -10.81, 16.33], [-6.28, -7.71, 6.62], [0.69, -3.63, 6.79], [-7.67, -6.47, 7.17], [2.09, -4.97, 7.36], [-6.28, -8.06, 8.71], [0.69, -4.67, 8.93], [-7.67, -6.67, 9.16], [2.09, -4.11, 10.29], [-6.28, -6.13, 10.51], [0.7, -2.77, 10.89], [-7.68, -5.95, 12.03], [2.09, -4.41, 12.31], [-6.28, -7.09, 12.85], [0.68, -3.22, 13.08], [-7.67, -5.51, 14.28], [-6.27, -8.8, 14.58], [-6.31, -6.8, 14.96], [0.67, -4.02, 15.75], [0.72, -2.07, 16.27], [2.07, -5.22, 16.28], [-0.7, -13.14, 6.62], [-2.1, -14.5, 6.79], [-2.1, -11.9, 7.17], [-6.28, -4.97, 7.36], [-0.7, -13.49, 8.71], [-2.1, -15.53, 8.93], [-2.09, -12.11, 9.16], [-6.28, -4.11, 10.29], [-0.7, -11.56, 10.51], [-2.09, -13.64, 10.89], [-2.08, -11.39, 12.04], [-6.27, -4.41, 12.32], [-0.69, -12.54, 12.85], [-2.09, -14.09, 13.12], [-2.07, -10.89, 14.33], [-0.66, -14.24, 14.66], [-0.68, -12.24, 14.88], [-2.1, -14.92, 15.8], [-2.08, -12.85, 16.13], [-6.36, -5.23, 16.5], [-3.49, -13.14, 6.62], [3.48, -9.06, 6.79], [-4.88, -11.9, 7.17], [4.88, -10.4, 7.36], [-3.49, -13.49, 8.71], [3.48, -10.1, 8.93], [-4.88, -12.11, 9.16], [4.88, -9.54, 10.29], [-3.49, -11.56, 10.51], [3.49, -8.2, 10.89], [-4.88, -11.4, 12.04], [4.89, -9.83, 12.32], [-3.47, -12.55, 12.85], [3.48, -8.68, 13.14], [-4.86, -10.93, 14.26], [-3.51, -14.24, 14.65], [-3.49, -12.22, 14.92], [3.47, -9.38, 16.04], [3.53, -7.38, 16.24], [4.84, -10.75, 16.24], [-3.49, -7.71, 6.62], [-4.89, -9.06, 6.79], [-4.88, -6.47, 7.17], [-3.49, -10.4, 7.36], [-3.49, -8.06, 8.71], [-4.89, -10.1, 8.93], [-4.88, -6.67, 9.16], [-3.49, -9.54, 10.29], [-3.49, -6.13, 10.51], [-4.88, -8.2, 10.89], [-4.89, -5.95, 12.03], [-3.47, -9.85, 12.31], [-3.5, -7.11, 12.85], [-4.87, -8.65, 13.07], [-4.89, -5.5, 14.35], [-3.42, -8.83, 14.61], [-3.49, -6.84, 14.88], [-4.85, -9.51, 15.75], [-4.9, -7.51, 16.11], [-3.49, -10.6, 16.53], [2.19, -7.01, 29.32], [-3.61, -7.78, 28.71], [-5.59, -9.26, 27.8], [-3.39, -10.09, 27.37], [2.9, -6.04, 26.69], [-3.61, -7.84, 25.92], [-5.71, -9.2, 25.34], [-3.38, -10.1, 24.64], [2.9, -6.03, 23.92], [-3.61, -7.84, 23.33], [-5.7, -9.2, 22.59], [-3.37, -10.09, 21.84], [2.9, -6.04, 21.34], [-3.6, -7.85, 20.55], [3.15, -8.26, 19.92], [-3.41, -10.16, 19.13], [2.85, -6.11, 18.56], [-3.53, -7.57, 18.0], [-1.99, -9.72, 29.32], [0.58, -5.07, 28.71], [-1.4, -6.55, 27.8], [0.79, -7.38, 27.37], [-1.29, -8.76, 26.69], [0.57, -5.12, 25.92], [-1.52, -6.49, 25.34], [0.81, -7.39, 24.64], [-1.28, -8.75, 23.92], [0.58, -5.13, 23.33], [-1.52, -6.48, 22.56], [0.82, -7.42, 21.85], [-1.28, -8.76, 21.27], [0.57, -5.13, 20.59], [-1.04, -11.01, 19.68], [0.71, -7.44, 19.26], [-1.4, -8.8, 18.32], [0.54, -5.32, 18.09], [2.66, -11.53, 29.32], [-3.14, -12.31, 28.71], [3.25, -8.36, 27.8], [-2.93, -14.62, 27.37], [3.36, -10.57, 26.69], [-3.15, -12.37, 25.92], [3.13, -8.3, 25.34], [-2.91, -14.63, 24.64], [3.37, -10.56, 23.92], [-3.14, -12.37, 23.33], [3.13, -8.3, 22.61], [-2.9, -14.62, 21.89], [3.36, -10.56, 21.28], [-3.1, -12.35, 20.62], [-1.97, -1.87, 19.62], [-2.86, -14.63, 19.45], [3.41, -10.37, 18.41], [-3.29, -12.59, 18.08], [-1.53, -14.25, 29.32], [1.04, -9.59, 28.71], [-0.94, -11.07, 27.8], [1.26, -11.91, 27.37], [-0.82, -13.28, 26.69], [1.04, -9.65, 25.92], [-1.06, -11.01, 25.34], [1.27, -11.91, 24.64], [-0.82, -13.27, 23.92], [1.04, -9.65, 23.33], [-1.04, -11.02, 22.54], [1.28, -11.92, 21.88], [-0.77, -13.27, 21.25], [1.06, -9.68, 20.51], [-6.16, -4.7, 19.54], [1.28, -11.81, 18.63], [-0.83, -13.27, 18.47], [1.0, -9.38, 17.86], [-2.46, -5.19, 29.32], [0.11, -0.54, 28.71], [-1.87, -2.02, 27.8], [0.33, -2.85, 27.37], [-1.75, -4.23, 26.69], [0.11, -0.6, 25.92], [-1.99, -1.96, 25.34], [0.34, -2.86, 24.64], [-1.75, -4.22, 23.92], [0.11, -0.6, 23.33], [-1.98, -1.95, 22.54], [0.36, -2.86, 21.83], [-1.75, -4.2, 21.28], [0.13, -0.61, 20.63], [-1.52, -6.5, 19.83], [0.34, -2.86, 19.17], [-1.74, -4.21, 18.39], [-8.15, -6.0, 18.15], [-6.64, -7.91, 29.32], [-4.07, -3.26, 28.71], [-6.05, -4.74, 27.8], [-3.86, -5.57, 27.37], [-5.94, -6.95, 26.69], [-4.08, -3.31, 25.92], [-6.17, -4.67, 25.34], [-3.84, -5.58, 24.64], [-5.93, -6.94, 23.92], [-4.07, -3.31, 23.33], [-6.16, -4.67, 22.57], [-3.84, -5.55, 21.82], [-5.91, -6.93, 21.3], [-4.06, -3.27, 20.43], [-5.69, -9.24, 19.87], [-3.8, -5.54, 19.25], [-5.88, -7.0, 18.51], [-4.0, -3.36, 17.78]], "largest_force_eV_per_A": 0.063}, "notes_on_the_results": {"warnings": ["Alone, the slab of TiSi₂ has rearranged, moving an atom of Si by 1.3 Å. Its bare levels are that slab's, and the work is measured against it."]}, "run_times": ["structure search with the learned potential PET-MAD and D3 (268 atoms): 597 s on 16 vCPUs (AMD EPYC).", "r²SCAN+rVV10 relaxation of a slab in our DFT code, 5 runs (108 to 268 atoms): 152 to 1,311 s each on 16 vCPUs (Intel Xeon).", "r²SCAN+rVV10 single point of a slab in our DFT code, 2 runs (268 atoms): 322 to 554 s each on 60 vCPUs (AMD EPYC, Intel Xeon).", "r²SCAN+rVV10 single point of a slab in our DFT code, 3 runs (108 to 160 atoms): 116 to 653 s each on 16 vCPUs (Intel Xeon)."]}